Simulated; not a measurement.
{"formula": "Hf(O2)(SO4)", "space_group": "Pnma", "property": "effective masses", "method": {"name": "r²SCAN without spin–orbit coupling or phonons, as the bare bands' conductivity masses, averaged over each edge's carriers at 300 K", "program": "The DFT code and BoltzTraP2 26.3.1", "known_error": "We have no test on bands as narrow as its holes', whose masses depend strongly on the functional, and whose real carriers often hop as small polarons, while in our tests the electrons' masses of 12 semiconductors were 8% off HSE06's."}, "notes": ["A carrier's mass is the harmonic mean over directions.", "The distance to the next band is the least at one k-point, among the states within 0.1 eV of the edge.", "Values are capped at 50 mₑ. A heavier mass is only rough, and the interpolation's noise can make it far too light.", "Coordinates of k are in the reciprocal axes of the conventional cell.", "The remaining notes are on the crystal's structure and ground state.", "The gap in r²SCAN is typically 20 to 30% too narrow, by our tests."], "values": {"electron_mass_mₑ": 1.5, "electron_masses_by_direction_mₑ": {"along b": 0.57, "along c": 4.7, "along a": "over 50"}, "electron_density_of_states_mass_mₑ": 4.6, "effective_density_of_conduction_states_at_300_K_per_cm3": 2.5e+20, "conduction_bottom_at": "zone-boundary point k = (0, 0, 0.5)", "distance_to_the_next_conduction_band_eV": 0.0, "hole_mass_mₑ": 3.1, "hole_masses_by_direction_mₑ": {"along b": 1.0, "along c": "over 50", "along a": "over 50"}, "hole_density_of_states_mass_mₑ": 12, "effective_density_of_valence_states_at_300_K_per_cm3": 1.1e+21, "valence_top_at": "zone-boundary point k = (0.5, 0, 0.5)", "distance_to_the_next_valence_band_eV": 0.0}, "structure": {"cell": {"a": 11.32, "b": 5.641, "c": 6.813}, "sites": [["Hf", "4c", 0.0703, 0.25, 0.1654], ["S", "4c", 0.3559, 0.25, 0.9545], ["O", "4c", 0.2523, 0.25, 0.0827], ["O", "4c", 0.4635, 0.25, 0.0749], ["O", "8d", 0.0539, 0.0006, 0.9348], ["O", "8d", 0.1472, 0.5373, 0.3304]], "relaxed_in": "r²SCAN", "starting_structure": "a calculated one from the Materials Project"}, "ground_state": {"method": "r²SCAN", "program": "dft", "energy_above_hull_meV_per_atom": 98, "magnetic_order": "none"}, "notes_on_the_results": {"notes": ["Electrons, whose edge lies at the zone-boundary point k = (0, 0, 0.5): 0.57 mₑ along b, 4.73 along c and 89 along a, with a harmonic mean of 1.51. Their density-of-states mass, with all bands and valleys, is 4.62 mₑ. Two bands meet at the edge, to within 5 meV.", "The valence band comes within 0.02 eV of its top at the zone-boundary point k = (0, 0, 0.5) too.", "Holes, whose edge lies at the zone-boundary point k = (0.5, 0, 0.5): 1.03 mₑ along b, 820 along c and 2500 along a, with a harmonic mean of 3.10. Their band comes within 0.02 eV of that edge at the zone-boundary point k = (0, 0, 0.5), where the gap counts as direct. Their density-of-states mass, with all bands and valleys, is 12.2 mₑ. Two bands meet at the edge, to within 5 meV."]}, "run_times": {"this_property": ["r²SCAN single point with band energies, 5 runs (32 atoms, 24 k-points): from 11 s (bands at 30 k-points) to 42 s (bands at 320 k-points) on 16 vCPUs (AMD EPYC), summing to 2.5 min.", "r²SCAN single point with band energies (32 atoms, 24 k-points, bands at 2 k-points): 16 s on 4 vCPUs (AMD EPYC).", "BoltzTraP2, band interpolation and Boltzmann transport (32 atoms, 8 bands, 373 irreducible k-points): 5 s on 4 vCPUs (Intel Xeon).", "Together these used 41 vCPU-minutes."]}}